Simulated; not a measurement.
{"formula": "K3Nb(O2)4", "space_group": "I-42m", "property": "electronic permittivity and Born charges", "method": {"name": "HSE06 perturbation theory, with the ions held, on the structure from r²SCAN", "program": "dft", "known_error": "In our tests of HSE06 on 19 crystals without moments, the electronic permittivity was typically 2% from the measured one, and at worst 35% too low."}, "notes": ["The indices and the reflectance, at normal incidence, hold well below the gap and above the vibrations, and the polarisability is by Clausius and Mossotti's relation. A single permittivity is a mean over directions, and the single index and the reflectance follow from the mean electronic permittivity. The principal indices are listed lowest first, and the birefringence is their spread.", "Tensors have x along a and y in the plane of a and b, and a Born tensor is that of the atom at its site's listed position, with a row for each direction of the field. An element's sites are numbered in the structure's order.", "The structure's stability wasn't tested in HSE06.", "The remaining notes are on the crystal's structure and ground state.", "In a wide-gap oxide of Ti, V, Nb, Ta, Mo or W, the gap in r²SCAN is typically 0 to 15% below the measured edge of absorption, by our tests."], "structure": {"cell": {"a": 6.814, "c": 7.749}, "sites": [["K", "2a", 0, 0, 0], ["K", "4d", 0, 0.5, 0.25], ["Nb", "2b", 0, 0, 0.5], ["O", "8i", 0.1402, 0.1402, 0.309], ["O", "8i", 0.2127, 0.2127, 0.478]], "relaxed_in": "r²SCAN", "starting_structure": "a calculated one from the Materials Project"}, "values": {"electronic_permittivity": 2.57, "refractive_index": 1.6, "principal_refractive_indices": [1.6, 1.6, 1.61], "birefringence": 0.01, "reflectance_below_the_gap": 0.054, "electronic_polarisability_Å3_per_formula_unit": 14.8, "electronic_permittivity_tensor": [[2.56, 0, 0], [0, 2.56, 0], [0, 0, 2.59]], "born_charges_e": [{"site": "K1", "mean": 1.36, "tensor": [[1.3, 0, 0], [0, 1.3, 0], [0, 0, 1.5]]}, {"site": "K2", "mean": 1.22, "tensor": [[1.29, 0.08, 0], [-0.08, 1.29, 0], [0, 0, 1.08]]}, {"site": "Nb", "mean": 3.98, "tensor": [[4.39, 0, 0], [0, 4.39, 0], [0, 0, 3.14]]}, {"site": "O1", "mean": -0.97, "tensor": [[-0.8, -0.16, 0.44], [-0.16, -0.8, 0.44], [0.27, 0.27, -1.3]]}, {"site": "O2", "mean": -0.98, "tensor": [[-1.27, -0.55, 0.01], [-0.55, -1.27, 0.01], [0.14, 0.14, -0.4]]}]}, "ground_state": {"method": "r²SCAN", "program": "dft", "energy_above_hull_meV_per_atom": 95, "magnetic_order": "none"}, "run_times": {"this_property": ["HSE06 single point (12 atoms, 16 k-points): 10 s on 16 vCPUs (Intel Xeon).", "HSE06 DFPT permittivity and Born charges with their ground state (12 atoms, 16 k-points, further k-points of its own for the field's response): 43 s on 16 vCPUs (Intel Xeon).", "Together these used 14 vCPU-minutes."]}}